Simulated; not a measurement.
{"formula": "IrPdZnGa", "space_group": "P4mm", "property": "Bader charges", "method": {"name": "r²SCAN, with Bader's analysis of the density", "program": "our DFT code", "known_error": "In our tests on over 100 crystals, our DFT code's and VASP's mean charges of an element differed by 0.01 e in the median, and by about 0.3 e at most, in perchlorates, where our DFT code's match a calculation with all the electrons."}, "notes": ["A Bader charge is not an oxidation state: in a salt it's usually smaller, and in an alloy it also counts how the atoms share the space.", "Our own script averages the atoms' charges, and gives any maximum of the density on a bond between two like atoms of a non-metal or metalloid to those atoms.", "Electrons between the atoms, as in an electride, count as an atom's unless the density has a maximum there.", "The values leave out spin–orbit coupling."], "structure": {"cell": {"a": 3.037, "c": 6.015}, "sites": [["Ir", "1a", 0, 0, 0], ["Pd", "1a", 0, 0, 0.4902], ["Zn", "1b", 0.5, 0.5, 0.7455], ["Ga", "1b", 0.5, 0.5, 0.2363]], "relaxed_in": "r²SCAN", "starting_structure": "a calculated one from the Alexandria database"}, "values": {"mean_charges_e": {"Ir": -0.86, "Pd": -0.48, "Zn": 0.56, "Ga": 0.78}, "mean_basin_volumes_Å3": {"Ir": 18.3, "Pd": 16.3, "Zn": 10.5, "Ga": 10.4}}, "ground_state": {"method": "r²SCAN", "program": "our DFT code", "energy_above_hull_meV_per_atom": 24, "magnetic_order": "none"}, "run_times": {"this_property": ["Our DFT code, r²SCAN single point with Bader charges (4 atoms, 3,872 k-points): 29 s on 4 vCPUs (AMD EPYC)."]}}